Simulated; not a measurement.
{"formula": "Ra3PaO6", "space_group": "R-3", "property": "relaxed structure and formation energy", "method": {"name": "r²SCAN", "program": "dft", "known_error": "On compounds of Pa to Cm in our tests, with or without rVV10, it missed over 50 measured formation enthalpies by 0.07 to 0.08 eV per atom and 147 volumes by 2.2% on average."}, "notes": ["A learned potential took the relaxation's first steps, and DFT finished it. No distortion of lower symmetry was looked for, except any that an order of spins or orbitals brings, so the crystal may be unstable against one.", "The values with spin–orbit coupling rest on a further run, with no atom moved and the spins started along c. All the others leave it out. With Pa to Cm we haven't tested the coupling's effect on the formation energy against measurement, and it can differ much between functionals and between programs.", "The hull is built from a list of measured and predicted phases of these elements, in the same method. Most of those were relaxed by a learned potential and then loosely by DFT, which in a few left the potential's cell as it was.", "In our tests the cohesive energies of Th to Cm missed by up to 1 eV per atom.", "A label such as Pa1 counts that element's sites, in the structure's order.", "The formation energy is relative to bcc Ra, tetragonal Pa and O₂ molecules.", "Our list of phases has no other structure of this formula, so none was compared.", "Nearly all the compounds of Ra from which the hull is built are copies of like elements' compounds, so a missing competing phase is likelier than usual.", "Few compounds of Pa have been made, so a missing competing phase is likelier than usual.", "Radium and protactinium have no stable isotopes, so this crystal is radioactive.", "Its two gaps alone don't show whether spin–orbit coupling has inverted the bands.", "Without a U, r²SCAN can turn an insulating oxide or halide with moments into a metal.", "r²SCAN can give a metal moments that are too large, or that the real one lacks, and can choose the wrong order."], "caution": "Some of these results are doubtful; see the notes after them.", "structure": {"cell": {"a": 10.866, "c": 12.927}, "sites": [["Ra", "18f", 0.0334, 0.2666, 0.2153], ["Pa", "3a", 0, 0, 0], ["Pa", "3b", 0, 0, 0.5], ["O", "18f", 0.0227, 0.1649, 0.8952], ["O", "18f", 0.0256, 0.1822, 0.4134]], "relaxed_in": "r²SCAN", "before_relaxation": {"source": "a guess, made by putting other elements into another crystal's structure, with its cell estimated from like compounds, by learned potentials and a fit to DFT's volumes", "space_group": "R-3", "cell": {"a": 10.848, "c": 12.9}, "sites": [["Ra", "18f", 0.0353, 0.2668, 0.2137], ["Pa", "3a", 0, 0, 0], ["Pa", "3b", 0, 0, 0.5], ["O", "18f", 0.0237, 0.1701, 0.8939], ["O", "18f", 0.0291, 0.1878, 0.4116]]}}, "values": {"formation_energy_eV_per_atom": -3.006, "energy_above_hull_meV_per_atom": 44, "cohesive_energy_eV_per_atom": 5.79, "band_gap_eV": 0.0, "states_at_fermi_level_per_eV_per_atom": 0.45, "unenhanced_sommerfeld_coefficient_mJ_per_K2_per_mol_of_atoms": 1.06, "density_g_per_cm3": 7.58, "volume_Å3_per_atom": 22.03, "magnetic_order": "ferromagnetic", "kind_of_order_is_decided_in_this_method": false, "net_moment_μB_per_formula_unit": 1.0, "formation_energy_with_spin_orbit_eV_per_atom": -3.043, "band_gap_with_spin_orbit_eV": 0.12, "dimensions_of_bonding": 3, "is_polar": false, "nearest_neighbours_Å": {"Pa–O": 2.16, "Ra–O": 2.71}, "neighbours": {"Ra": "6 O at 2.71 to 2.88 Å", "Pa1": "6 O at 2.16 Å [PaO₆ octahedron, angles 85 to 95°]", "Pa2": "6 O at 2.17 Å [PaO₆ octahedron, angles 84 to 96°]", "O1": "1 Pa at 2.16 Å and 3 Ra (1 at 2.72, 1 at 2.77 and 1 at 2.80 Å)", "O2": "1 Pa at 2.17 Å and 3 Ra (1 at 2.71, 1 at 2.77 and 1 at 2.88 Å)"}, "shortest_distances_of_other_pairs_Å": {"Ra–Pa": 3.9, "Ra–Ra": 3.95}, "lowest_mixture_of_other_formulas": [{"formula": "Ra2Pa2O7", "space_group": "Imma", "share_of_atoms": 0.55, "formation_energy_eV_per_atom": -3.631, "structure_is_by_analogy": true}, {"formula": "RaO", "space_group": "Fm-3m", "share_of_atoms": 0.3, "formation_energy_eV_per_atom": -2.527, "structure_is_by_analogy": true}, {"formula": "RaO2", "space_group": "I4/mmm", "share_of_atoms": 0.15, "formation_energy_eV_per_atom": -1.966, "structure_is_by_analogy": true}], "energy_above_that_mixture_meV_per_atom": 44}, "notes_on_the_results": {"notes": ["The states at the Fermi level are averaged over about 0.1 eV. Its bands overlap so little that this average may be what gives it most of them, so they and the Sommerfeld coefficient are only rough.", "Through its 6 O, Ra shares edges with 4 Ra and 2 Pa, and corners with 4 Ra (Ra–O–Ra 111 to 117°) and 2 Pa. Through its 6 O, each Pa shares edges with 6 Ra, and corners with 6 Ra.", "The relaxed crystal is itself among the listed phases, one built by analogy with a form of Ba₃PaO₆.", "The magnetic order is undecided, since a rougher run with opposed spins, which are slight within the atomic spheres, ended near or below parallel spins and wasn't followed up.", "Any gap is under 0.05 eV, as the valence and conduction bands touch or nearly do."]}, "run_times": {"relaxation_and_ground_state": ["The learned potential PET-MAD, first guess at the structure, which DFT may not use (20 atoms): 15 s on 4 vCPUs (Intel Xeon).", "r²SCAN single point, 2 runs (20 atoms): 37 s (54 k-points, light settings) and 69 s (3×3×3 k-mesh, spin-polarised) on 4 vCPUs (Intel Xeon).", "r²SCAN single point, 8 runs: from 16 s (20 atoms, 54 k-points, spin-polarised, light settings) to 1.9 min (40 atoms, 32 k-points, spin-polarised, light settings) on 16 vCPUs, summing to 6.0 min.", "r²SCAN relaxation, 2 runs (20 atoms, 108 k-points): 2.9 min (6 steps) and 3.9 min (spin-polarised, 7 steps) on 16 vCPUs (Intel Xeon).", "r²SCAN single point with band energies, 2 runs (20 atoms, 250 k-points, spin-polarised): 99 s (bands at 22 k-points) and 3.6 min (bands at 100 k-points) on 16 vCPUs (Intel Xeon).", "r²SCAN single point with density of states (20 atoms, 54 k-points, 432-point k-mesh for the density of states, spin-polarised): 53 s on 16 vCPUs (Intel Xeon).", "r²SCAN+SOC single point with density of states (20 atoms, 54 k-points, 432-point k-mesh for the density of states): 8.4 min on 16 vCPUs (Intel Xeon).", "r²SCAN+SOC single point with band energies, 2 runs (20 atoms, 54 k-points): 7.0 min (bands at 15 k-points) and 19 min (with a search for the band edges over many further k-points) on 16 vCPUs (Intel Xeon).", "Together these used 14 vCPU-hours."]}}